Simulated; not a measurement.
{"formula": "Zr2Zn", "space_group": "I4/mcm", "property": "Bader charges", "method": {"name": "r²SCAN, with Bader's analysis of the density", "program": "our DFT code", "known_error": "In our tests on over 100 crystals, our DFT code's and VASP's mean charges of an element differed by 0.01 e in the median, and by about 0.3 e at most, in perchlorates, where our DFT code's match a calculation with all the electrons."}, "notes": ["A Bader charge is not an oxidation state: in a salt it's usually smaller, and in an alloy it also counts how the atoms share the space.", "Our own script averages the atoms' charges, and gives any maximum of the density on a bond between two like atoms of a non-metal or metalloid to those atoms.", "Electrons between the atoms, as in an electride, count as an atom's unless the density has a maximum there."], "values": {"mean_charges_e": {"Zr": 0.65, "Zn": -1.2}, "mean_basin_volumes_Å3": {"Zr": 19.8, "Zn": 19.9}, "electrons_outside_the_atoms_per_formula_unit": 0.09}, "structure": {"cell": {"a": 7.018, "c": 4.868}, "sites": [["Zr", "8h", 0.1523, 0.6523, 0], ["Zn", "4a", 0, 0, 0.25]], "relaxed_in": "r²SCAN", "starting_structure": "a calculated one from the Alexandria database"}, "ground_state": {"method": "r²SCAN", "program": "our DFT code", "energy_above_hull_meV_per_atom": 5, "magnetic_order": "none"}, "notes_on_the_results": {"notes": ["The density has maxima away from the nuclei, whose 0.09 electrons per formula unit belong to no atom."]}, "run_times": {"this_property": ["Our DFT code, r²SCAN single point with Bader charges (6 atoms, 720 k-points): 25 s on 4 vCPUs (AMD EPYC)."]}}